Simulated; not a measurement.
{"material": "amorphous SiO₂/largely crystalline HfO₂ with an oxide layer of 75% Pr and 25% P", "family": "dipole layers between amorphous silica and largely crystalline hafnia", "design": {"dopant": "Pr", "codopant": "P", "share": 25}, "added_cations_1e14_per_cm2": {"P": 1.81, "Pr": 5.44}, "method": "Learned potentials made this structure. NEP89 quenched the two films, and PET-MAD relaxed them, and then, with every mass set to 25 u, melted the middle of the stack at 5000 K, held it at 3200 K for 4.5 ps, cooled it to 1400 K in 9 ps and then to 100 K, and relaxed it. r²SCAN in our DFT code at 500 eV (PAW, Γ point, dipole correction) then relaxed it for up to 12 steps, towards 0.12 eV/Å. Atoms tagged 0 stayed where the potentials put them, and those tagged 2 moved as one body. The undoped stacks' and crystalline oxides' values were calculated beforehand in our DFT code, with the same PAW files. A threshold shift is the vacuum step of a blank, which is the same stack with a layer of HfO₂, less this stack's. The learned potential is poor for open 4f shells, so it melted La in place of Pr, and only the DFT relaxation tells the two apart. There Pr is trivalent, with its 4f electrons held in the core, so their levels are left out of the gap. In trials with P alone, no chain of bonds joined the silica to the hafnia in 3 of 16 cells. The shift of such a cell is that of two separate faces with the oxide between them, and not of a bonded gate stack.", "check_against_measurements": "This method missed its check: for six elements, differences between mean shifts were 0.32 V off, where 0.25 was allowed and predicting no change gives 0.44. That supports a large change's direction, and not its size. The other quantities are unchecked. No measured shift was compared for P. No measured shift was compared for Pr.", "limits": "There is no silicon channel, gate metal or fixed charge, and the layer was put at the interface by hand. The potentials have no explicit long-range electrostatics. PET-MAD's energies favour large dipoles more than r²SCAN's do, so it probably exaggerates differences between layers. The slab's free faces can set its gap. The melt's height is fixed by an assumed volume for each oxide, which the added thickness mostly repeats.", "note": "This is one small glass. Its step scatters from glass to glass by 0.6 to 1.2 V, depending on the layer, so only the mean of many is a prediction. A state's shares are as our DFT code divides it among the atoms, and another division would give other shares.", "caution": "Some of these results are doubtful; see the notes after them.", "zero_of_the_shifts": "The blank only adds HfO₂ to HfO₂, which should shift nothing, yet its vacuum step lies 0.26 ± 0.05 V from that of the stack with no layer, for an unknown cause. So the zero of these shifts is unsure by about that much, and those from the blank were mostly more negative than the measured ones.", "threshold_shift_of_all_cells_V": {"mean": -0.484, "standard_error": 0.085, "cells": 127, "mean_from_the_stack_with_no_layer": -0.223}, "r2SCAN": {"vacuum_step_hafnia_less_silica_eV": -2.798, "slab_gap_eV": 3.474, "highest_filled_state_shares": {"Si": 0.02, "O": 0.95, "Hf": 0.0, "P": 0.0, "Pr": 0.02}, "lowest_empty_state_shares": {"Si": 0.0, "O": 0.4, "Hf": 0.6, "P": 0.0, "Pr": 0.0}, "threshold_shift_V": 1.104, "largest_force_left_eV_per_angstrom": 0.083, "dopants": {"P": {"effective_coordination_number": 3.93, "oxygen_bond_angstrom": 1.543, "share_of_its_oxygens_on_Si": 0.12, "share_of_its_oxygens_on_Hf": 0.62}, "Pr": {"effective_coordination_number": 5.18, "oxygen_bond_angstrom": 2.412, "share_of_its_oxygens_on_Si": 0.57, "share_of_its_oxygens_on_Hf": 0.39}}, "Si_O_Si_bridges": 41, "oxygens_on_one_Si": 14, "O_O_bonds": 0}, "structure_from_the_learned_potentials": {"cell_angstrom": [10.5, 10.5, 30.0], "elements": "Si O O O O O Si O O O O O Si Si O Si O O O Si O O O Si O Si Si Si O O Si Si O Si Si Si O O O Si Si O Si O O Si O O O O O Si O Si O O O O Si O Si O Si O O O O O O O O O O O O O O O Hf Hf O O O O O Hf Hf Hf Hf O O O O O O O Hf O Hf Hf O Hf O Hf Hf O O O O O Hf O O O O O O Hf O O O Hf O O Hf Hf O Hf O O Hf O Hf Hf O Hf O O O O O O Hf Hf O P O O O O O Pr O O Pr O O O Pr Pr Pr O P O O Pr", "tags": "1101111100111111100001001000011101100010000010000010101010100010111001111112221212212121112122112122222122211121121221121211111222122122111222111111111111111111111111", "positions_angstrom": [[9.937, 2.528, 11.539], [1.004, 7.577, 12.925], [5.498, 1.942, 7.909], [3.845, 7.464, 14.457], [7.177, 0.524, 13.799], [3.703, 7.392, 10.238], [2.412, 6.686, 9.609], [8.479, 8.725, 17.139], [8.62, 5.064, 6.809], [3.021, 6.167, 8.115], [4.048, 1.388, 12.66], [7.352, 5.151, 11.652], [4.854, 8.424, 10.674], [7.562, 0.582, 12.219], [5.552, 5.779, 13.455], [7.043, 5.176, 13.244], [5.421, 8.001, 12.131], [2.45, 4.68, 5.906], [6.457, 4.384, 8.138], [3.416, 8.642, 6.37], [3.221, 0.674, 7.549], [8.346, 5.793, 9.319], [1.993, 8.897, 7.166], [6.089, 3.212, 7.087], [10.037, 6.594, 16.197], [8.752, 9.887, 7.431], [2.376, 6.126, 6.6], [6.188, 8.374, 7.921], [5.011, 3.895, 6.083], [3.952, 1.735, 10.032], [0.723, 6.233, 12.102], [4.6, 0.873, 11.264], [9.232, 0.253, 6.132], [8.726, 5.345, 10.816], [9.732, 7.702, 17.294], [0.744, 7.982, 7.693], [3.233, 3.182, 7.902], [9.786, 8.64, 7.604], [1.127, 7.617, 9.223], [7.53, 5.58, 7.925], [8.826, 3.444, 6.71], [0.48, 1.343, 7.749], [0.002, 1.269, 6.19], [3.533, 9.895, 5.34], [1.764, 5.826, 10.87], [3.462, 3.5, 6.302], [7.404, 2.807, 6.239], [4.726, 8.61, 7.303], [8.807, 0.345, 8.75], [3.287, 2.171, 5.396], [6.324, 8.033, 14.622], [3.953, 1.818, 8.451], [10.237, 3.207, 15.115], [2.821, 0.724, 5.943], [0.716, 5.074, 13.305], [9.991, 2.781, 5.783], [6.239, 0.976, 11.314], [9.069, 2.975, 8.252], [5.22, 7.376, 13.617], [6.768, 6.92, 7.503], [9.789, 1.638, 8.809], [0.836, 6.633, 6.762], [0.799, 3.569, 13.956], [7.237, 9.408, 7.257], [4.177, 9.863, 10.849], [10.493, 1.748, 10.242], [0.484, 8.737, 17.367], [3.229, 7.18, 5.689], [1.272, 0.677, 5.428], [9.699, 6.459, 11.504], [9.606, 4.005, 10.972], [6.029, 8.452, 9.541], [3.674, 3.607, 19.01], [9.069, 0.262, 18.979], [9.01, 1.889, 20.997], [10.127, 5.398, 24.611], [2.07, 5.404, 24.65], [7.638, 3.656, 22.842], [2.345, 1.974, 19.03], [0.922, 0.149, 24.231], [1.023, 3.688, 18.867], [10.164, 3.648, 22.654], [2.071, 8.898, 24.65], [3.672, 5.398, 20.985], [4.872, 5.41, 24.592], [10.444, 0.214, 20.509], [3.502, 8.903, 23.116], [10.295, 3.688, 20.482], [2.422, 5.287, 19.043], [3.436, 0.153, 19.063], [4.873, 1.91, 24.594], [1.11, 9.058, 20.523], [10.164, 7.15, 22.654], [4.913, 7.155, 22.634], [9.048, 5.487, 20.93], [6.276, 2.22, 20.775], [8.755, 5.406, 23.138], [1.577, 7.13, 19.048], [8.754, 1.906, 23.138], [0.922, 7.151, 24.233], [7.64, 7.158, 22.843], [6.163, 0.158, 24.226], [4.872, 8.907, 24.59], [2.151, 9.1, 18.571], [0.924, 3.65, 24.233], [2.384, 0.15, 22.832], [4.912, 3.653, 22.637], [1.031, 0.421, 18.516], [6.838, 10.318, 20.205], [7.223, 5.7, 17.375], [6.164, 3.657, 24.225], [6.179, 5.122, 20.341], [6.731, 7.444, 19.599], [7.312, 5.408, 24.655], [3.67, 1.892, 20.964], [2.386, 3.653, 22.836], [10.127, 8.906, 24.61], [7.888, 9.011, 19.17], [2.28, 3.523, 14.697], [2.074, 1.899, 24.65], [6.141, 9.58, 17.798], [6.164, 7.158, 24.222], [8.185, 6.083, 13.976], [1.044, 5.35, 20.71], [4.95, 6.98, 20.463], [7.756, 5.574, 19.25], [1.02, 1.925, 20.652], [3.503, 1.903, 23.118], [7.314, 1.909, 24.66], [7.636, 0.159, 22.844], [4.878, 3.615, 20.595], [7.312, 8.909, 24.656], [3.502, 5.405, 23.118], [4.901, 0.272, 20.466], [2.384, 7.153, 22.831], [8.754, 8.909, 23.137], [9.072, 8.829, 20.892], [8.565, 3.615, 19.058], [5.158, 0.642, 16.127], [4.911, 0.156, 22.637], [10.132, 1.9, 24.607], [10.162, 0.146, 22.651], [0.128, 7.184, 20.571], [7.656, 1.758, 19.433], [0.585, 2.566, 12.693], [6.053, 0.562, 17.31], [4.39, 3.596, 15.937], [9.36, 7.102, 18.835], [2.385, 2.374, 16.937], [10.328, 9.496, 14.911], [8.585, 1.845, 12.029], [8.595, 4.673, 15.784], [4.142, 6.576, 18.715], [4.175, 8.845, 20.843], [5.19, 7.536, 16.688], [5.623, 1.415, 18.556], [7.492, 1.179, 17.146], [2.443, 4.948, 16.858], [8.569, 8.493, 13.649], [1.612, 7.737, 15.106], [5.425, 2.089, 14.265], [8.243, 9.681, 11.837], [2.901, 3.624, 16.17], [7.107, 3.782, 14.062], [3.14, 8.564, 16.949], [9.961, 0.38, 16.519]]}, "structure_after_r2SCAN": {"cell_angstrom": [10.5, 10.5, 30.0], "elements": "Si O O O O O Si O O O O O Si Si O Si O O O Si O O O Si O Si Si Si O O Si Si O Si Si Si O O O Si Si O Si O O Si O O O O O Si O Si O O O O Si O Si O Si O O O O O O O O O O O O O O O Hf Hf O O O O O Hf Hf Hf Hf O O O O O O O Hf O Hf Hf O Hf O Hf Hf O O O O O Hf O O O O O O Hf O O O Hf O O Hf Hf O Hf O O Hf O Hf Hf O Hf O O O O O O Hf Hf O P O O O O O Pr O O Pr O O O Pr Pr Pr O P O O Pr", "tags": "1101111100111111100001001000011101100010000010000010101010100010111001111112221212212121112122112122222122211121121221121211111222122122111222111111111111111111111111", "positions_angstrom": [[10.017, 2.64, 11.459], [0.966, 7.652, 12.898], [5.498, 1.942, 7.909], [4.061, 7.726, 14.381], [7.396, 0.774, 13.833], [3.68, 7.542, 10.186], [2.43, 6.726, 9.6], [8.614, 9.148, 16.808], [8.62, 5.064, 6.809], [3.021, 6.167, 8.115], [3.957, 1.51, 12.697], [7.46, 5.15, 11.588], [4.873, 8.523, 10.622], [7.633, 0.806, 12.226], [5.703, 5.91, 13.401], [7.204, 5.34, 13.172], [5.524, 8.048, 12.008], [2.45, 4.68, 5.906], [6.457, 4.384, 8.138], [3.416, 8.642, 6.37], [3.221, 0.674, 7.549], [8.383, 5.849, 9.27], [1.993, 8.897, 7.166], [6.089, 3.212, 7.087], [10.264, 7.076, 15.88], [8.752, 9.887, 7.431], [2.376, 6.126, 6.6], [6.188, 8.374, 7.921], [5.011, 3.895, 6.083], [3.96, 1.801, 10.039], [0.718, 6.307, 12.068], [4.57, 1.004, 11.324], [9.232, 0.253, 6.132], [8.815, 5.405, 10.737], [9.904, 8.177, 16.973], [0.744, 7.982, 7.693], [3.233, 3.182, 7.902], [9.786, 8.64, 7.604], [1.119, 7.616, 9.223], [7.53, 5.58, 7.925], [8.826, 3.444, 6.71], [0.48, 1.343, 7.749], [0.002, 1.269, 6.19], [3.533, 9.895, 5.34], [1.83, 5.89, 10.911], [3.462, 3.5, 6.302], [7.404, 2.807, 6.239], [4.726, 8.61, 7.303], [8.807, 0.345, 8.75], [3.287, 2.171, 5.396], [6.562, 8.238, 14.414], [3.953, 1.818, 8.451], [10.388, 3.187, 15.07], [2.821, 0.724, 5.943], [0.535, 5.131, 13.249], [9.991, 2.781, 5.783], [6.199, 1.262, 11.515], [9.069, 2.975, 8.252], [5.41, 7.519, 13.514], [6.768, 6.92, 7.503], [9.789, 1.638, 8.809], [0.836, 6.633, 6.762], [0.866, 3.645, 13.846], [7.237, 9.408, 7.257], [4.262, 9.975, 10.898], [10.518, 1.748, 10.228], [0.634, 9.233, 17.06], [3.229, 7.18, 5.689], [1.272, 0.677, 5.428], [9.739, 6.579, 11.389], [9.784, 4.121, 10.857], [6.056, 8.527, 9.52], [3.818, 4.066, 18.71], [9.193, 0.723, 18.624], [9.154, 2.333, 20.666], [10.287, 5.86, 24.278], [2.23, 5.866, 24.317], [7.798, 4.118, 22.509], [2.493, 2.416, 18.744], [1.082, 0.61, 23.898], [1.156, 4.128, 18.536], [10.324, 4.11, 22.321], [2.231, 9.359, 24.317], [3.826, 5.857, 20.666], [5.031, 5.872, 24.259], [10.586, 0.686, 20.157], [3.662, 9.364, 22.783], [10.448, 4.141, 20.144], [2.57, 5.731, 18.689], [3.576, 0.612, 18.778], [5.033, 2.371, 24.261], [1.247, 9.517, 20.227], [10.324, 7.612, 22.321], [5.073, 7.616, 22.301], [9.205, 5.954, 20.608], [6.433, 2.685, 20.457], [8.915, 5.868, 22.805], [1.743, 7.589, 18.728], [8.914, 2.368, 22.805], [1.082, 7.612, 23.9], [7.8, 7.62, 22.51], [6.323, 0.62, 23.893], [5.032, 9.369, 24.257], [2.285, 9.58, 18.278], [1.083, 4.111, 23.9], [2.544, 0.612, 22.499], [5.072, 4.115, 22.304], [1.15, 0.9, 18.242], [6.995, 10.776, 19.897], [7.455, 6.084, 17.047], [6.324, 4.119, 23.892], [6.335, 5.59, 20.013], [6.856, 7.9, 19.204], [7.472, 5.869, 24.322], [3.833, 2.358, 20.649], [2.546, 4.115, 22.502], [10.287, 9.368, 24.277], [8.042, 9.471, 18.85], [2.383, 3.791, 14.457], [2.234, 2.361, 24.317], [6.314, 10.05, 17.508], [6.324, 7.619, 23.89], [8.343, 6.326, 13.775], [1.198, 5.796, 20.37], [5.102, 7.423, 20.119], [7.918, 6.036, 18.923], [1.165, 2.394, 20.373], [3.663, 2.364, 22.785], [7.474, 2.371, 24.327], [7.796, 0.621, 22.511], [5.04, 4.081, 20.268], [7.472, 9.371, 24.323], [3.662, 5.867, 22.785], [5.061, 0.731, 20.144], [2.543, 7.615, 22.498], [8.914, 9.37, 22.804], [9.214, 9.284, 20.566], [8.733, 4.069, 18.73], [5.237, 1.048, 15.873], [5.071, 0.618, 22.304], [10.292, 2.361, 24.274], [10.322, 0.608, 22.318], [0.296, 7.634, 20.24], [7.802, 2.226, 19.106], [0.676, 2.625, 12.606], [6.183, 1.021, 17.015], [4.547, 3.924, 15.602], [9.534, 7.555, 18.505], [2.577, 2.734, 16.689], [10.49, 9.913, 14.571], [8.604, 2.096, 11.957], [8.942, 5.055, 15.565], [4.298, 6.991, 18.387], [4.33, 9.293, 20.518], [5.393, 8.035, 16.458], [5.758, 1.874, 18.257], [7.606, 1.657, 16.815], [2.606, 5.291, 16.544], [8.827, 8.667, 13.438], [1.809, 8.375, 14.885], [5.59, 2.377, 14.019], [8.236, 9.924, 11.717], [3.072, 3.958, 15.883], [7.359, 4.012, 14.08], [3.32, 9.073, 16.702], [9.961, 0.892, 16.115]]}, "notes_on_the_results": {"known_limit": "Where our DFT code holds a lanthanide's 4f shell in the core, it uses pslibrary's PAW files with an added f projector. That projector was set by agreement with VASP, so a repeat in VASP isn't wholly independent. "}, "run_times": ["melt and quench of 2 cells with the learned potential PET-MAD, 64 runs (166 atoms): 2,110 to 5,185 s each on 4 vCPUs (AMD EPYC, Intel Xeon).", "r²SCAN relaxation in our DFT code, 127 runs (166 atoms): 153 to 1,042 s each on 16 vCPUs (AMD EPYC, Intel Xeon).", "HSE06 single point in our DFT code, 4 runs (166 atoms): 473 to 722 s each on 16 vCPUs (AMD EPYC)."]}